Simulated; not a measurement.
{"formula": "C26H36N4O8Zn", "space_group": "P-1", "property": "orbital make-up of the electronic states", "method": {"name": "r²SCAN+rVV10, with Löwdin's projections of the states", "program": "our DFT code", "known_error": "In our tests on 61 crystals, our DFT code and VASP agreed within 0.05 eV on a centre and 1 point on a share nine times in ten, but another choice of orbitals often changes a share by 10 to 60% of itself, and typically moves a centre by 0.1 eV, or by 0.3 for an early metal's d and 0.7 for a metal's p."}, "notes": ["Our DFT code projects the states on free atoms' orbitals, made orthogonal by Löwdin's method, and our own script averages over energy, so counts and shares are approximate.", "A shell's centre is the mean energy of the middle 80% of its filled states, over all its element's atoms, and its marks are the means around their 10% and 90% points. Its count includes its share of the bonds, so a formally empty shell has one too.", "What a shell has below the lowest energy that is counted, as in the 2s bands of N, O and F, is left out, so its count can be short.", "In our tests against measurement (in arXiv:1505.05245 and arXiv:2007.11150), r²SCAN put the d states of Zn and Cd 1.6 to 3.2 eV too high.", "Energies are from the valence-band top, and states are counted down to −12 eV, or −17 for Zn 3d. A shell may have gaps between its marks, so its centre is a mean and needn't be a level. Weight in a distant band can pull a mark far out, and the centre too.", "The shares of the highest filled and the lowest empty state are means over any states that are degenerate with them. Those within 0.3 eV can differ, since a flatter band nearby can outweigh that state.", "The rest of the states lies in shells that aren't named, such as most elements' outer s, or in no orbital, as between the atoms. Most metals' empty p shells aren't projected on, so their neighbours' counts and shares take in part of that weight.", "The remaining notes are on the crystal's structure and ground state.", "The gap in r²SCAN+rVV10 is typically 20 to 30% too narrow, by our tests."], "structure": {"cell": {"a": 8.058, "b": 7.982, "c": 11.141, "alpha": 89.4, "beta": 77.71, "gamma": 67.07}, "sites": [["N", "2i", 0.1067, 0.7274, 0.051], ["N", "2i", 0.2012, 0.5031, 0.6921], ["H", "2i", 0.0553, 0.3673, 0.3627], ["H", "2i", 0.0552, 0.393, 0.6056], ["H", "2i", 0.0954, 0.1966, 0.7894], ["H", "2i", 0.1676, 0.6065, 0.7574], ["H", "2i", 0.2081, 0.0054, 0.6332], ["H", "2i", 0.2321, 0.6557, 0.5381], ["H", "2i", 0.296, 0.2475, 0.1686], ["H", "2i", 0.2968, 0.0248, 0.4083], ["H", "2i", 0.3039, 0.989, 0.0238], ["H", "2i", 0.3207, 0.6297, 0.8976], ["H", "2i", 0.3191, 0.0479, 0.8834], ["H", "2i", 0.3044, 0.3444, 0.4531], ["H", "2i", 0.3376, 0.274, 0.7405], ["H", "2i", 0.3955, 0.7059, 0.6901], ["H", "2i", 0.4489, 0.3141, 0.9655], ["H", "2i", 0.4554, 0.5277, 0.3301], ["H", "2i", 0.487, 0.2549, 0.5292], ["H", "2i", 0.4772, 0.8793, 0.235], ["Zn", "1a", 0, 0, 0], ["C", "2i", 0.0244, 0.6909, 0.1591], ["C", "2i", 0.0251, 0.505, 0.6736], ["C", "2i", 0.0509, 0.0093, 0.373], ["C", "2i", 0.0852, 0.5211, 0.2062], ["C", "2i", 0.1039, 0.0229, 0.2371], ["C", "2i", 0.1164, 0.0046, 0.5749], ["C", "2i", 0.1668, 0.014, 0.4488], ["C", "2i", 0.2414, 0.3825, 0.1358], ["C", "2i", 0.2557, 0.5928, 0.9833], ["C", "2i", 0.3268, 0.4188, 0.0223], ["C", "2i", 0.3171, 0.5385, 0.5819], ["C", "2i", 0.4087, 0.3753, 0.4861], ["C", "2i", 0.4633, 0.5868, 0.6228], ["O", "2i", 0.027, 0.9096, 0.8178], ["O", "2i", 0.2731, 0.9677, 0.1857], ["O", "2i", 0.2814, 0.9698, 0.943], ["O", "2i", 0.3977, 0.144, 0.7557]], "relaxed_in": "r²SCAN+rVV10", "starting_structure": "a measured one from the Crystallography Open Database"}, "values": {"filled_shells": {"N 2p": {"electrons_per_atom": 3.7, "centre_eV": -4.11, "lower_mark_eV": -8.7, "upper_mark_eV": -0.3}, "H 1s": {"electrons_per_atom": 0.6, "centre_eV": -5.56, "lower_mark_eV": -9.6, "upper_mark_eV": -2.2}, "Zn 3d": {"electrons_per_atom": 10.0, "centre_eV": -4.02, "lower_mark_eV": -5.3, "upper_mark_eV": -2.2}, "C 2p": {"electrons_per_atom": 2.8, "centre_eV": -4.82, "lower_mark_eV": -9.4, "upper_mark_eV": -1.4}, "O 2p": {"electrons_per_atom": 4.9, "centre_eV": -3.49, "lower_mark_eV": -7.6, "upper_mark_eV": -0.9}}, "shares_within_0.3_eV_of_the_valence_band_top_percent": {"N 2p": 41, "O 2p": 21, "C 2p": 16, "H 1s": 11, "Zn 3d": 5, "the rest": 6}, "shares_within_0.3_eV_of_the_conduction_band_bottom_percent": {"C 2p": 74, "O 2p": 18, "N 2p": 2, "H 1s": 1, "the rest": 5}, "shares_of_the_highest_filled_state_percent": {"N 2p": 30, "O 2p": 28, "C 2p": 21, "Zn 3d": 8, "H 1s": 8, "the rest": 6}, "shares_of_the_lowest_empty_state_percent": {"C 2p": 73, "O 2p": 16, "N 2p": 4, "H 1s": 1, "the rest": 5}}, "ground_state": {"method": "r²SCAN+rVV10", "program": "our DFT code", "energy_above_hull_meV_per_atom": 127, "magnetic_order": "none"}, "notes_on_the_results": {"notes": ["The remaining notes are on the crystal's structure and ground state.", "Its volume ends 7% smaller than in the measured structure from which it began. The calculation leaves out thermal and zero-point expansion."]}, "run_times": {"this_property": ["Our DFT code, r²SCAN+rVV10 single point with density of states (75 atoms, 48 k-points, 320-point k-mesh for the density of states): 3.1 min on 16 vCPUs (AMD EPYC)."]}}